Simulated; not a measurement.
{"formula": "Ni2Cu3Au2", "space_group": "C2/m", "property": "orbital make-up of the electronic states", "method": {"name": "r²SCAN, with Löwdin's projections of the states", "program": "our DFT code", "known_error": "In our tests on 61 crystals, our DFT code and VASP agreed within 0.05 eV on a centre and 1 point on a share nine times in ten, but another choice of orbitals often changes a share by 10 to 60% of itself, and typically moves a centre by 0.1 eV, or by 0.3 for an early metal's d and 0.7 for a metal's p."}, "notes": ["Our DFT code projects the states on free atoms' orbitals, made orthogonal by Löwdin's method, and our own script averages over energy, so counts and shares are approximate.", "A shell's centre is the mean energy of the middle 80% of its filled states, over all its element's atoms, and its marks are the means around their 10% and 90% points. Its count includes its share of the bonds, so a formally empty shell has one too.", "Energies are from the Fermi level, and states are counted down to −12 eV. A shell may have gaps between its marks, so its centre is a mean and needn't be a level. Weight in a distant band can pull a mark far out, and the centre too.", "Densities of states are of both spins, and are converged to about 5%, except beside narrow peaks and in dips. Those at the Fermi level are averaged over about 0.1 eV, so beside a steep edge they take in its tail.", "The rest of the states lies in shells that aren't named, such as most elements' outer s, or in no orbital, as between the atoms. Most metals' empty p shells aren't projected on, so their neighbours' counts and shares take in part of that weight.", "These states are calculated without spin–orbit coupling, which would split Au 5d."], "caution": "The crystal's structure or ground state is in some doubt; see the notes after the results.", "structure": {"cell": {"a": 8.378, "b": 3.654, "c": 5.987, "beta": 98.8}, "sites": [["Ni", "4i", 0.1488, 0, 0.4318], ["Cu", "2a", 0, 0, 0], ["Cu", "4i", 0.2898, 0, 0.8529], ["Au", "4i", 0.425, 0, 0.2784]], "relaxed_in": "r²SCAN", "starting_structure": "a calculated one from the Alexandria database"}, "values": {"filled_shells": {"Ni 3d": {"electrons_per_atom": 8.9, "centre_eV": -1.49, "lower_mark_eV": -3.5, "upper_mark_eV": -0.5}, "Cu 3d": {"electrons_per_atom": 9.8, "centre_eV": -2.67, "lower_mark_eV": -4.4, "upper_mark_eV": -1.5}, "Au 5d": {"electrons_per_atom": 9.7, "centre_eV": -5.12, "lower_mark_eV": -6.4, "upper_mark_eV": -2.2}}, "states_at_the_fermi_level_per_eV_per_atom": 0.44, "mean_states_per_eV_per_atom_in_ranges_from_the_fermi_level": {"−1.5 to 0 eV": 1.47, "−0.3 to 0 eV": 0.52, "0 to 0.3 eV": 0.46, "0 to 1.5 eV": 0.36}, "shares_at_the_fermi_level_percent": {"Ni 3d": 53, "Cu 3d": 10, "Au 5d": 6, "the rest": 30}, "states_at_the_fermi_level_per_eV_per_atom_of_its_element": {"Ni 3d": 0.82, "Cu 3d": 0.1, "Au 5d": 0.097}}, "ground_state": {"method": "r²SCAN", "program": "our DFT code", "energy_above_hull_meV_per_atom": 65, "magnetic_order": "antiferromagnetic", "kind_of_order_is_decided_in_this_method": false}, "notes_on_the_results": {"notes": ["Within 1.5 eV of the Fermi level the density of states, per eV and atom and averaged over about 0.1 eV, is highest (2.52) at −1.00 eV. Within 1.5 eV of the Fermi level it is lowest (0.27) at the upper end of that range.", "The remaining notes are on the crystal's structure and ground state.", "The magnetic order is undecided, since the lowest states are too close to rank with confidence. DFT often gives a metal weak moments that the real one lacks, so this one's may not be real."]}, "run_times": {"this_property": ["Our DFT code, r²SCAN single point with density of states (14 atoms, 363 k-points, 2,400-point k-mesh for the density of states, spin-polarised): 1.7 min on 16 vCPUs (AMD EPYC)."]}}